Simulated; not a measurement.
{"formula": "Ba8AuSn2", "space_group": "C2/m", "property": "Bader charges", "method": {"name": "r²SCAN, with Bader's analysis of the density", "program": "our DFT code", "known_error": "In our tests on over 100 crystals, our DFT code's and VASP's mean charges of an element differed by 0.01 e in the median, and by about 0.3 e at most, in perchlorates, where our DFT code's match a calculation with all the electrons."}, "notes": ["Sites are numbered by element in the order of the structure's list, and are given only where an element's atoms differ by 0.05 e or more.", "A Bader charge is not an oxidation state: in a salt it's usually smaller, and in an alloy it also counts how the atoms share the space.", "Our own script averages the atoms' charges, and gives any maximum of the density on a bond between two like atoms of a non-metal or metalloid to those atoms.", "The values leave out spin–orbit coupling.", "The remaining notes are on the crystal's structure and ground state.", "r²SCAN can give a metal moments that are too large, or that the real one lacks, and can choose the wrong order."], "caution": "Some of these results are doubtful; see the notes after them.", "structure": {"cell": {"a": 21.782, "b": 5.81, "c": 8.062, "beta": 103.86}, "sites": [["Ba", "4i", 0.0912, 0, 0.4361], ["Ba", "4i", 0.1567, 0, 0.9592], ["Ba", "4i", 0.2884, 0, 0.6957], ["Ba", "4i", 0.4694, 0, 0.199], ["Au", "2a", 0, 0, 0], ["Sn", "4i", 0.3101, 0, 0.2756]], "relaxed_in": "r²SCAN", "starting_structure": "a calculated one from the Alexandria database"}, "values": {"mean_charges_e": null}, "ground_state": {"method": "r²SCAN", "program": "our DFT code", "energy_above_hull_meV_per_atom": 55, "magnetic_order": "ferromagnetic", "kind_of_order_is_decided_in_this_method": false}, "notes_on_the_results": {"notes": ["A run for this analysis departs from the ground state's: a moment differs by 1.17 μB. So one of the two isn't converged, or they are in different states. For that reason its figures, which follow, don't count as the crystal's values.", "Bader charges, in e, as each element's mean: Ba +0.83, Au −2.23 and Sn −2.22.", "Where an element's atoms differ, their charges by site are: Ba1 +0.63 to +0.73, Ba2 +0.99, Ba3 +0.90 and Ba4 +0.71 to +0.82.", "The atoms' regions have mean volumes, in Å³, of: Ba 39.3, Au 57.0 and Sn 61.9.", "The remaining notes are on the crystal's structure and ground state.", "The magnetic order is undecided, since a rougher run with opposed spins, which are slight within the atomic spheres, ended near or below parallel spins and wasn't followed up.", "A distortion to a lower symmetry shifts atoms by up to 0.05 Å, which is averaged out in the structure that is given."]}, "run_times": {"this_property": ["Our DFT code, r²SCAN single point with Bader charges (11 atoms, 200 k-points, spin-polarised): 18 min on 16 vCPUs (AMD EPYC)."]}}